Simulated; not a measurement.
{"formula": "CsCu2SnCl8", "space_group": "P-1", "property": "relaxed structure and formation energy", "method": {"name": "r²SCAN+rVV10", "program": "dft"}, "notes": ["The values with spin–orbit coupling rest on a further run, with no atom moved and the spins started along c. All the others leave it out.", "The hull is built from a list of measured and predicted phases of these elements, in the same method. Most of those were relaxed by a learned potential and then loosely by DFT, which in a few left the potential's cell as it was.", "In our tests the cohesive energies of 22 transition metals missed by 0.4 eV per atom on average, and a compound carries its elements' errors in proportion.", "A label such as Cl1 counts that element's sites, in the structure's order.", "The formation energy is relative to bcc Cs, fcc Cu, grey Sn and Cl₂ molecules.", "Our list of phases has no other structure of this formula, so none was compared.", "r²SCAN binds monovalent Cu in halides too weakly against divalent Cu and the metal, by 0.3 to 0.5 eV for each Cu atom in our tests against measurement. So it makes the real CuCl, CuBr and CuI unstable, and halides with less Cu too stable.", "Its gap is called direct or indirect in the zone of the magnetic cell, which is twice as large as the crystal's primitive cell and folds its bands.", "Without a U, the gap in r²SCAN+rVV10 of a compound with moments on an open d shell can be several times too narrow.", "r²SCAN+rVV10 can choose the wrong magnetic order, or give one to a crystal that really has none."], "caution": "Some of these results are doubtful; see the notes after them.", "values": {"formation_energy_eV_per_atom": -1.191, "energy_above_hull_meV_per_atom": 75, "cohesive_energy_eV_per_atom": 3.11, "band_gap_eV": 0.35, "gap_is_direct": false, "least_direct_gap_eV": 0.39, "density_g_per_cm3": 3.59, "volume_Å3_per_atom": 25.56, "magnetic_order": "antiferromagnetic", "kind_of_order_is_decided_in_this_method": false, "net_moment_μB_per_formula_unit": 0.0, "formation_energy_with_spin_orbit_eV_per_atom": -1.189, "band_gap_with_spin_orbit_eV": 0.35, "dimensions_of_bonding": 3, "is_polar": false, "nearest_neighbours_Å": {"Cu–Cl": 2.22, "Sn–Cl": 2.37, "Cs–Cl": 3.43}, "neighbours": {"Cs": "12 Cl at 3.43 to 3.77 Å and 2 Cu at 3.48 Å [CsCl₁₂ cuboctahedron]", "Cu": "5 Cl (4 at 2.22 to 2.41 and 1 at 3.19 Å) and 1 Cu at 3.11 Å", "Sn": "6 Cl (2 at 2.37, 2 at 2.50 and 2 at 2.54 Å) [SnCl₆ octahedron]", "Cl1": "1 Cu at 2.30 Å, 1 Sn at 2.54 Å (Cu–Cl–Sn 107°) and 2 Cs at 3.57 and 3.77 Å", "Cl2": "1 Sn at 2.37 Å, 1 Cu at 3.19 Å (Sn–Cl–Cu 88°) and 1 Cs at 3.74 Å", "Cl3": "1 Cu at 2.41 Å, 1 Sn at 2.50 Å (Cu–Cl–Sn 173°) and 1 Cs at 3.43 Å", "Cl4": "2 Cu at 2.22 and 2.29 Å (87° apart) and 2 Cs at 3.67 and 3.75 Å"}, "shortest_distances_of_other_pairs_Å": {"Cu–Sn": 3.9}, "lowest_mixture_of_other_formulas": [{"formula": "Cs2SnCl6", "space_group": "Fm-3m", "share_of_atoms": 0.375, "formation_energy_eV_per_atom": -1.883, "structure_is_from": "the Materials Project"}, {"formula": "Cu2SnCl6", "space_group": "R3", "share_of_atoms": 0.375, "formation_energy_eV_per_atom": -0.957, "structure_is_by_analogy": true}, {"formula": "CuCl2", "space_group": "C2/m", "share_of_atoms": 0.25, "formation_energy_eV_per_atom": -0.804, "structure_is_from": "the Materials Project"}], "energy_above_that_mixture_meV_per_atom": 75}, "structure": {"cell": {"a": 6.659, "b": 6.133, "c": 8.781, "alpha": 64.23, "beta": 84.12, "gamma": 71.87}, "sites": [["Cs", "1a", 0, 0, 0], ["Cu", "2i", 0.4361, 0.0359, 0.1647], ["Sn", "1b", 0, 0, 0.5], ["Cl", "2i", 0.1404, 0.2875, 0.2336], ["Cl", "2i", 0.2144, 0.6532, 0.447], ["Cl", "2i", 0.3016, 0.9631, 0.6656], ["Cl", "2i", 0.4351, 0.3067, 0.8847]], "relaxed_in": "r²SCAN+rVV10", "before_relaxation": {"source": "a calculated one from the Alexandria database", "space_group": "P-1", "cell": {"a": 7.044, "b": 7.378, "c": 8.634, "alpha": 69.61, "beta": 87.3, "gamma": 67.02}, "sites": [["Cs", "1a", 0, 0, 0], ["Cu", "2i", 0.4539, 0.0483, 0.1645], ["Sn", "1b", 0, 0, 0.5], ["Cl", "2i", 0.1568, 0.2127, 0.2677], ["Cl", "2i", 0.1591, 0.6963, 0.4218], ["Cl", "2i", 0.3196, 0.8585, 0.7011], ["Cl", "2i", 0.3716, 0.2493, 0.8827]]}}, "notes_on_the_results": {"notes": ["DFT reaches this structure both by itself and after a learned potential has taken the relaxation's first steps. No distortion of lower symmetry was looked for, except any that an order of spins or orbitals brings, so the crystal may be unstable against one.", "The crystal's relaxation moved far from the starting structure.", "Through its 5 Cl, Cu shares edges with 1 Cu and 1 Sn, and a corner with 1 Sn. Through its 6 Cl, Sn shares edges with 2 Cu, and corners with 2 Cu. That count leaves out Cs.", "The crystal's strongest bonds, judged by their lengths, formed layers before its relaxation, and now form a three-dimensional network. A bond that joins them, Cs–Cl, has shortened from 5.12 to 3.77 Å.", "The magnetic order is undecided, since the lowest states are too close to rank with confidence.", "The gap depends on the order: in r²SCAN+rVV10 and on the same k-points, another state, with a net moment of 1.0 μB per formula unit, has a gap that is 0.12 eV narrower."], "on_the_method": {"known_error": "On compounds with a large volume per atom in our tests, it missed measured formation enthalpies by 0.06 eV per atom and volumes by 1.7% on average. Its competing phases and elements may have used any of our builds. Put on one zero, their energies agreed within 0.13 meV per atom in nine of ten, but about one magnetic run in fifty ended in another state."}}, "run_times": {"relaxation_and_ground_state": ["The learned potential PET-MAD, first guess at the structure, which DFT may not use (12 atoms): 10 s on 4 vCPUs (AMD EPYC).", "r²SCAN+rVV10 single point, 37 runs: from 7 s (12 atoms, 36 k-points, spin-polarised) to 43 s (24 atoms, 40 k-points, spin-polarised, light settings) on 16 vCPUs (Intel Xeon), summing to 12 min.", "r²SCAN+rVV10 relaxation, 4 runs (12 atoms, spin-polarised): from 7 s (36 k-points, 2 steps) to 41 s (60 k-points, 10 steps) on 16 vCPUs (Intel Xeon), summing to 87 s.", "r²SCAN+rVV10 single point with band energies, 3 runs (24 atoms, spin-polarised): from 32 s (24 k-points, bands at 13 k-points) to 3.1 min (72 k-points, bands at 156 k-points) on 16 vCPUs (Intel Xeon), summing to 5.5 min.", "r²SCAN+rVV10+SOC single point with band energies (24 atoms, 24 k-points, bands at 13 k-points): 72 s on 16 vCPUs (Intel Xeon).", "Together these used 5.3 vCPU-hours."]}}